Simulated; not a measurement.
{"formula": "TbRuB2", "space_group": "Pnma", "property": "Bader charges", "method": {"name": "r²SCAN, with Bader's analysis of the density", "program": "our DFT code", "known_error": "In our tests on ten compounds of lanthanides with 4f in the core, our DFT code's charge on the lanthanide was 0.03 to 0.08 e higher than VASP's, and no other element's differed by more."}, "notes": ["A Bader charge is not an oxidation state: in a salt it's usually smaller, and in an alloy it also counts how the atoms share the space.", "Our own script averages the atoms' charges, and gives any maximum of the density on a bond between two like atoms of a non-metal or metalloid to those atoms.", "Electrons between the atoms, as in an electride, count as an atom's unless the density has a maximum there.", "The remaining notes are on the crystal's structure and ground state.", "Tb is calculated as trivalent, with its 4f electrons held in the core, so their moment and levels are left out. Its PAW file is pslibrary's, regenerated with an added f projector that was set by agreement with VASP."], "values": {"mean_charges_e": {"Tb": 1.54, "Ru": -0.37, "B": -0.59}, "mean_basin_volumes_Å3": {"Tb": 14.7, "Ru": 16.8, "B": 9.2}}, "structure": {"cell": {"a": 5.899, "b": 5.318, "c": 6.364}, "sites": [["Tb", "4c", 0.0092, 0.25, 0.1624], ["Ru", "4c", 0.1827, 0.25, 0.6822], ["B", "8d", 0.1295, 0.5847, 0.4598]], "relaxed_in": "r²SCAN", "starting_structure": "a calculated one from the Materials Project"}, "ground_state": {"method": "r²SCAN", "program": "our DFT code", "energy_above_hull_meV_per_atom": 3, "magnetic_order_without_4f_moments": "none"}, "run_times": {"this_property": ["Our DFT code, r²SCAN single point with Bader charges (16 atoms, 448 k-points): 20 s on 16 vCPUs (AMD EPYC)."]}}